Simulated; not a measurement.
{"film": "amorphous In–Zn oxide (In:Zn = 1:1)", "defect": "one added H", "series": "Added H atoms in amorphous In–Zn oxide (In:Zn = 1:1), from site to site", "method": "Plane-wave PAW DFT in our DFT code, at the one k-point (¼, ¼, ¼) and at the film's own fixed lattice. r²SCAN found the structures, with the middle of a smooth cutoff at 330 eV in the searches and then at 540 eV. HSE06, DD-PBE0 and HISS are single points at those structures, at 510 eV. DD-PBE0 has 1/ε∞ = 0.248 of exact exchange, by the film's calculated ε∞, and HISS is a double range-separated hybrid. An even number of electrons was relaxed without spin, and then tested for a lower magnetic state in r²SCAN, but in the hybrids only at saddles with a narrow gap. \"HSE06, relaxed\" is no single point, but has each structure converged again in HSE06. At each charge DFT relaxed starting structures about the site, and for a full shell that stayed there a learned potential proposed more. The lowest form at the site was taken, which needn't be the lowest in the cell. Where hops were searched, it then settled, step by step, into any lower minimum that it reaches with its electrons kept, either over less than 0.2 eV or, if that minimum is no hop away, by a way no higher than its lowest hop. Values are for the settled form unless they say otherwise. H was searched throughout one sphere, of radius 3.5 Å about an O, so its forms lie at different places. At +1 it's a hydroxyl. At −1 it was searched as H⁻ on metal, and separately as a hydroxyl beside two electrons that metals trap within 4.2 Å of the H, and a level takes the lower of those in each method unless it says otherwise. That second search mostly began by drawing two metals together as the O between them made way. It had no learned potential, hops or settling, so how fast its form arises is unknown, and charge 0 wasn't started from it. A hop moves an O or H by over 1.5 Å to another site, or changes what an H is bonded to. It keeps any trapped electrons at every minimum and saddle on its way, and in r²SCAN has a barrier back of at least 0.15 eV. Its barrier is r²SCAN's highest saddle over the start, with no zero-point energy or correction for images. Where it has several, those within 0.1 eV of that one were tested too, and some lower ones, as where its prefactor is large. Its rate adds the waiting time over any of them that lengthens the wait by a quarter or more in some method. An untested one may still be the slowest. A rate is along that one way, and counts no time in any minimum but the start. A hop's end may fall further. A single hop may be undone, so these aren't the activation energies of diffusion. Climbing-image nudged elastic bands (NEBs) ran towards the likeliest neighbouring minima. A saddle was sought at each hump, and any that converged was relaxed down both sides, until saddles, or NEBs with no hump, joined the two ends, or a few rounds had run. The lowest hops found are given, with each sort of end in turn. Rates are from harmonic transition-state theory with quantum modes and no thermal expansion, times Skodje and Truhlar's tunnelling factor for a parabolic barrier. A prefactor is one saddle's rate divided by exp(−barrier/kT), so it includes the zero-point energy, which the barrier leaves out. Every method's rate has r²SCAN's prefactor, in which any other mode within 15 cm⁻¹ of zero counts as 15. The modes are the whole cell's, at the lower cutoff. Structures and charges are r²SCAN's. In, Ga and Zn count as bonded to O within 2.65, 2.35 and 2.5 Å, and to H within 2.45, 2.2 and 2.25. A bond to O is broken or made if it passes that by 0.15 Å on both sides. Coordinates are in Å from the O, the vacant site, the H or the middle of two H.", "film's_making": "The film is modelled by 7 cubic, periodic and stoichiometric cells of 162 atoms, with no surface and no hydrogen of their own. A learned potential cooled each from a melt, at 10 K/ps from 1,900 to 700 K, at no pressure. 5 more of this film's cells were dropped for beginning to crystallise. r²SCAN relaxed the cells to zero pressure, though a cube keeps a shear stress of about 1 GPa, and aged them: it put a vacancy (neutral, and +2) or a proton at each O, or a hydride beside each metal atom, relaxed, undid that and relaxed again, and kept any form that was over 0.04 eV lower with no O–O or metal–metal bond. A wider search can still find lower ones. A sputtered or ALD film isn't made so, and its structure may differ.", "known_errors": "At 34 sites r²SCAN's search was repeated with twice the effort and another seed. Of their 50 lowest barriers, 37 stayed within 0.05 eV. The rest moved by a median of 24%, and three several-fold, mostly as the defect began in another form. At the full cutoff and with opposite finite differences, 12 hops' r²SCAN prefactors moved by 0.08 of a decade (root mean square; 20%), but the harmonic approximation itself wasn't tested. Converged again in cells eight times as large, in r²SCAN at the lower cutoff, 61 barriers moved by 0.10 eV (root mean square; 12% of their mean), and most where the defect rearranges the film widely. Nine more had saddles whose filled level lay over r²SCAN's conduction edge or within 0.3 eV of it, and at least four of those ionised. Even with their electrons kept at the defect, the nine fell by 25% on average (17% in HSE06 at those structures), and two by over 75%. At the same structures, 31 r²SCAN barriers differed in VASP by 0.05 eV (root mean square; 6%). Against the RPA at the same structures, 36 barriers of defects with H were on average 12% lower in r²SCAN, and 7 to 8% in HSE06 and DD-PBE0, while HISS's scattered by 12%. For 24 of bare vacancies, the root mean square difference was 5% in HSE06 and DD-PBE0, 10% in r²SCAN and 14% in HISS. ", "lab_check": "We found no measurement of single hops in a film, or of H⁻'s, so only H⁺'s long-range diffusion was tested. For H⁺ in crystalline In₂O₃, HSE06's diffusivity at 450 °C was 6 times the measured one, within our bar of 30 times, but its activation energy was 44% (0.21 eV) too high, which misses our bar of 25%. In amorphous InGaZnO₄, HSE06's diffusivity (a geometric mean of eight cells) was off from four measured ones by a factor of 12 (from the logarithms' root mean square), within the bar of 30, being about 12 times too low at 100 °C and 19 times too high at 400. Its activation energy was 54% (0.44 eV) over the slope through those four, which misses the bar of 25%, and the other methods' were 46 to 68% over. The search was widened after the first comparison, in which HSE06 had a factor of 14 and 61%. The four are from one study, by way of a later paper's figure, of films rich in H whose ratio we took to be 1:1:1, and don't lie on one line: deuterium's slope up to 200 °C is 0.89 eV, and H's from 300 °C is 1.29. In crystalline ZnO, where we set no bar as measured slopes disagree, HSE06's diffusivity at 300 °C was about 85 times two measured ones, which traps may lower. Models of films' anneals and transistors' drift that were built on like calculations have missed their tests against measurements.", "cell": {"atoms": "In36 Zn36 O90", "side_Å": 12.78, "film's_density_g/cm³": 6.32}, "site": "cell 6, site 116, an O that was chosen at random, apart from its cell's others", "charges": [{"charge": "+1", "start": {"hydrogen_is": "a hydroxyl", "hydrogen": [{"nearest_O_Å": 0.986, "next_O_Å": 1.68, "between_those_O_Å": 2.66, "nearest_O's_metals": "Zn at 2.18 Å (5 O), In at 2.24 Å (5 O), In at 2.25 Å (5 O)", "Bader_charge_e": 0.59}]}, "search": "20 relaxations at neighbouring places, 22 NEBs and 23 saddles", "hops": [{"hop": "the proton moves to another O", "saddles_on_the_way": 2, "H_moves_Å": [2.43], "film's_change": {"furthest_move": "Zn by 0.90 Å", "move_over_0.5_Å": "3 Zn, 2 In and 2 O", "bonds_broken": "2 In–O and 2 Zn–O", "bonds_made": "1 In–O and 2 Zn–O"}, "saddle": {"its_unstable_mode_moves_most": "H", "hydrogen": [{"nearest_O_Å": 1.158, "next_O_Å": 1.27, "between_those_O_Å": 2.36, "nearest_O's_metals": "In at 2.16 Å (6 O), In at 2.18 Å (5 O), In at 2.25 Å (6 O)", "Bader_charge_e": 0.59}], "atoms_within_3.5_Å_of_the_moving_H_xyz": "H 0.00 0.00 0.00; O 0.36 -0.68 0.86; O -0.13 0.26 -1.24; In 0.59 -1.79 -1.00; Zn -0.05 2.03 1.08; O -1.92 1.50 0.69; Zn 1.41 1.41 -1.72; In -2.13 1.04 -1.29; In 2.52 -0.20 1.28; O 0.66 2.85 -0.61; O 1.66 1.61 2.03; O 2.94 0.60 -0.75; In -0.23 -1.10 2.90; O -1.11 -2.37 -2.11", "imaginary_wavenumber_cm⁻¹": 794}, "end": {"hydrogen_is": "a hydroxyl", "hydrogen": [{"nearest_O_Å": 0.978, "next_O_Å": 2.01, "between_those_O_Å": 2.97, "nearest_O's_metals": "In at 2.18 Å (5 O), In at 2.22 Å (6 O), In at 2.43 Å (6 O)", "Bader_charge_e": 0.58}]}, "end_over_the_start_eV": {"r²SCAN": 0.28, "HSE06": 0.2, "DD-PBE0": 0.2, "HISS": 0.1, "HSE06, relaxed": 0.19}, "barrier_eV": {"r²SCAN": 0.43, "HSE06": 0.39, "DD-PBE0": 0.4, "HISS": 0.42, "HSE06, relaxed": 0.37}, "barrier's_range_across_methods": {"eV": 0.06, "percent_of_their_mean": 16}, "zero-point_change_eV": -0.11, "other_saddles_that_slow_it": [{"over_r²SCAN's_highest_eV": {"r²SCAN": -0.09, "HSE06": -0.01, "DD-PBE0": -0.02, "HISS": 0.01}, "imaginary_wavenumber_cm⁻¹": 71, "zero-point_change_eV": -0.02, "prefactor_THz": {"100 °C": 5.4, "250 °C": 5.4, "400 °C": 5.5}}], "rates": {"100 °C": {"prefactor_THz": 110.0, "log10_of_the_rate_per_second": {"r²SCAN": 7.8, "HSE06": 7.6, "DD-PBE0": 7.6, "HISS": 7.0, "HSE06, relaxed": 7.9}, "range_in_decades": 0.9, "H's_rate_over_D's": 2.1}, "250 °C": {"prefactor_THz": 40.0, "log10_of_the_rate_per_second": {"r²SCAN": 9.1, "HSE06": 9.0, "DD-PBE0": 9.0, "HISS": 8.6, "HSE06, relaxed": 9.2}, "range_in_decades": 0.6, "H's_rate_over_D's": 1.7}, "400 °C": {"prefactor_THz": 24.0, "log10_of_the_rate_per_second": {"r²SCAN": 9.8, "HSE06": 9.8, "DD-PBE0": 9.8, "HISS": 9.5, "HSE06, relaxed": 10.0}, "range_in_decades": 0.5, "H's_rate_over_D's": 1.5}}, "notes": ["Its rates, and H's over D's (in r²SCAN), count the other saddle given too, while the barrier and the prefactor beside them are those of r²SCAN's highest alone. A height over it is from single points at both saddles, as the search left them, with spin tested only at a narrow gap. Relaxed HSE06 takes HSE06's."]}, {"hop": "the proton moves to another O", "saddles_on_the_way": 1, "H_moves_Å": [2.05], "film's_change": {"furthest_move": "Zn by 0.91 Å", "move_over_0.5_Å": "3 Zn, 2 In and 2 O", "bonds_broken": "2 In–O and 2 Zn–O", "bonds_made": "1 In–O and 3 Zn–O"}, "saddle": {"its_unstable_mode_moves_most": "H", "hydrogen": [{"nearest_O_Å": 0.97, "next_O_Å": 2.08, "between_those_O_Å": 2.63, "nearest_O's_metals": "Zn at 2.05 Å (4 O), Zn at 2.05 Å (5 O), In at 2.18 Å (5 O)", "Bader_charge_e": 0.57}], "atoms_within_3.5_Å_of_the_moving_H_xyz": "H 0.00 0.00 0.00; O 0.52 0.71 -0.41; O -0.47 -1.57 -1.28; Zn 1.50 -0.67 -1.57; Zn -0.62 -0.82 2.14; O -2.30 -0.75 1.13; In -0.77 2.27 -1.22; Zn 1.81 2.19 0.18; In -2.56 -1.11 -0.88; O 1.36 -0.59 2.60; O 2.57 -1.62 -0.25; O -0.03 -2.72 1.42; O -1.15 1.19 2.84; O -2.04 2.54 0.46; Zn -2.77 1.07 1.58; O -0.76 1.18 -3.11; Zn 1.18 1.30 2.93; Zn -0.79 -0.87 -3.29", "imaginary_wavenumber_cm⁻¹": 81}, "end": {"hydrogen_is": "a hydroxyl", "hydrogen": [{"nearest_O_Å": 0.965, "next_O_Å": 2.4, "between_those_O_Å": 3.16, "nearest_O's_metals": "Zn at 2.00 Å (4 O), Zn at 2.06 Å (4 O), In at 2.17 Å (5 O)", "Bader_charge_e": 0.56}]}, "end_over_the_start_eV": {"r²SCAN": 0.58, "HSE06": 0.53, "DD-PBE0": 0.53, "HISS": 0.48, "HSE06, relaxed": 0.52}, "barrier_eV": {"r²SCAN": 0.75, "HSE06": 0.79, "DD-PBE0": 0.79, "HISS": 0.83, "HSE06, relaxed": 0.78}, "barrier's_range_across_methods": {"eV": 0.08, "percent_of_their_mean": 10}, "zero-point_change_eV": -0.04, "rates": {"100 °C": {"prefactor_THz": 12.0, "log10_of_the_rate_per_second": {"r²SCAN": 3.0, "HSE06": 2.4, "DD-PBE0": 2.4, "HISS": 1.9, "HSE06, relaxed": 2.5}, "range_in_decades": 1.1, "H's_rate_over_D's": 1.1}, "250 °C": {"prefactor_THz": 12.0, "log10_of_the_rate_per_second": {"r²SCAN": 5.8, "HSE06": 5.4, "DD-PBE0": 5.4, "HISS": 5.1, "HSE06, relaxed": 5.5}, "range_in_decades": 0.8, "H's_rate_over_D's": 1.0}, "400 °C": {"prefactor_THz": 11.0, "log10_of_the_rate_per_second": {"r²SCAN": 7.5, "HSE06": 7.1, "DD-PBE0": 7.1, "HISS": 6.8, "HSE06, relaxed": 7.2}, "range_in_decades": 0.6, "H's_rate_over_D's": 1.0}}}, {"hop": "the proton moves to another O", "saddles_on_the_way": 2, "H_moves_Å": [3.51], "film's_change": {"furthest_move": "Zn by 0.82 Å", "move_over_0.5_Å": "1 Zn, 2 In and 2 O", "bonds_broken": "2 In–O and 1 Zn–O", "bonds_made": "1 In–O and 1 Zn–O"}, "saddle": {"its_unstable_mode_moves_most": "H", "hydrogen": [{"nearest_O_Å": 1.026, "next_O_Å": 1.61, "between_those_O_Å": 2.6, "nearest_O's_metals": "Zn at 1.99 Å (4 O), In at 2.18 Å (5 O), Zn at 2.27 Å (5 O)", "Bader_charge_e": 0.6}], "atoms_within_3.5_Å_of_the_moving_H_xyz": "H 0.00 0.00 0.00; O -0.77 0.30 0.61; O 0.76 -0.63 -1.27; Zn 1.28 0.63 1.54; In -1.78 -0.14 -1.27; O 1.81 1.70 -0.09; O 1.53 -1.53 1.31; Zn -1.24 2.05 1.43; Zn 2.57 0.27 -1.18; In 1.39 -2.57 -0.59; O -2.42 -1.87 -0.37; Zn 0.66 0.14 -3.20; O 0.32 2.11 2.69; O -1.24 -0.52 -3.17; In 0.69 3.19 -1.19", "imaginary_wavenumber_cm⁻¹": 45}, "end": {"hydrogen_is": "a hydroxyl", "hydrogen": [{"nearest_O_Å": 0.978, "next_O_Å": 2.04, "between_those_O_Å": 3.01, "nearest_O's_metals": "Zn at 2.02 Å (4 O), Zn at 2.04 Å (4 O), In at 2.19 Å (5 O)", "Bader_charge_e": 0.59}]}, "end_over_the_start_eV": {"r²SCAN": 0.25, "HSE06": 0.17, "DD-PBE0": 0.17, "HISS": 0.06, "HSE06, relaxed": 0.17}, "barrier_eV": {"r²SCAN": 1.03, "HSE06": 0.96, "DD-PBE0": 0.96, "HISS": 0.92, "HSE06, relaxed": 0.96}, "barrier's_range_across_methods": {"eV": 0.11, "percent_of_their_mean": 12}, "zero-point_change_eV": -0.04, "rates": {"100 °C": {"prefactor_THz": 5.2, "log10_of_the_rate_per_second": {"r²SCAN": -1.2, "HSE06": -0.2, "DD-PBE0": -0.3, "HISS": 0.3, "HSE06, relaxed": -0.3}, "range_in_decades": 1.5, "H's_rate_over_D's": 1.3}, "250 °C": {"prefactor_THz": 3.8, "log10_of_the_rate_per_second": {"r²SCAN": 2.6, "HSE06": 3.4, "DD-PBE0": 3.3, "HISS": 3.7, "HSE06, relaxed": 3.3}, "range_in_decades": 1.1, "H's_rate_over_D's": 1.2}, "400 °C": {"prefactor_THz": 3.2, "log10_of_the_rate_per_second": {"r²SCAN": 4.8, "HSE06": 5.3, "DD-PBE0": 5.3, "HISS": 5.6, "HSE06, relaxed": 5.3}, "range_in_decades": 0.8, "H's_rate_over_D's": 1.2}}}]}, {"charge": "−1", "start": {"hydrogen_is": "H on metal", "hydrogen": [{"nearest_O_Å": 2.368, "its_metals": "In at 1.83 Å (5 O), In at 1.85 Å (5 O)", "Bader_charge_e": -0.43}]}, "search": "22 relaxations at neighbouring places, 14 NEBs and 20 saddles", "ionising": "It can give electrons to the conduction band, as it becomes a hydroxyl. In r²SCAN the lowest such way found has its top 0.69 eV over the start. That is only an upper bound, and has no rate, since the band lies well over its true edge at this k-point.", "hops": [{"hop": "H moves among the metals", "saddles_on_the_way": 1, "H_moves_Å": [3.48], "film's_change": {"furthest_move": "Zn by 1.02 Å", "move_over_0.5_Å": "1 Zn", "bonds_broken": "1 Zn–O"}, "saddle": {"its_unstable_mode_moves_most": "H", "hydrogen": [{"nearest_O_Å": 2.318, "its_metals": "Zn at 1.72 Å (3 O), In at 1.90 Å (5 O)", "Bader_charge_e": -0.42}], "atoms_within_3.5_Å_of_the_moving_H_xyz": "H 0.00 0.00 0.00; Zn -1.33 -0.10 -1.09; In 1.83 0.22 0.44; O -1.58 -1.69 0.08; O 0.67 0.78 2.24; O -0.25 0.84 -2.46; O 1.44 2.21 -0.05; O 2.07 -0.78 -1.62; Zn -0.01 2.56 1.59; Zn 1.11 2.13 -1.97; In 0.12 -3.04 0.69; Zn 0.04 -0.81 3.26", "imaginary_wavenumber_cm⁻¹": 93}, "end": {"hydrogen_is": "H on metal", "hydrogen": [{"nearest_O_Å": 2.627, "its_metals": "Zn at 1.61 Å (3 O), Zn at 2.10 Å (5 O)", "Bader_charge_e": -0.44}]}, "end_over_the_start_eV": {"r²SCAN": -0.33, "HSE06": -0.28, "DD-PBE0": -0.28, "HISS": -0.21, "HSE06, relaxed": -0.29}, "barrier_eV": {"r²SCAN": 0.54, "HSE06": 0.59, "DD-PBE0": 0.59, "HISS": 0.66, "HSE06, relaxed": 0.59}, "barrier's_range_across_methods": {"eV": 0.11, "percent_of_their_mean": 19}, "zero-point_change_eV": -0.04, "rates": {"100 °C": {"prefactor_THz": 13.0, "log10_of_the_rate_per_second": {"r²SCAN": 5.8, "HSE06": 5.1, "DD-PBE0": 5.1, "HISS": 4.2, "HSE06, relaxed": 5.2}, "range_in_decades": 1.5, "H's_rate_over_D's": 1.3}, "250 °C": {"prefactor_THz": 11.0, "log10_of_the_rate_per_second": {"r²SCAN": 7.8, "HSE06": 7.4, "DD-PBE0": 7.3, "HISS": 6.7, "HSE06, relaxed": 7.4}, "range_in_decades": 1.1, "H's_rate_over_D's": 1.2}, "400 °C": {"prefactor_THz": 10.0, "log10_of_the_rate_per_second": {"r²SCAN": 8.9, "HSE06": 8.6, "DD-PBE0": 8.6, "HISS": 8.1, "HSE06, relaxed": 8.6}, "range_in_decades": 0.9, "H's_rate_over_D's": 1.2}}}, {"hop": "from H on metal to a hydroxyl", "saddles_on_the_way": 1, "H_moves_Å": [2.0], "film's_change": {"furthest_move": "Zn by 0.64 Å", "move_over_0.5_Å": "1 Zn and 1 In", "bonds_broken": "2 In–O and 1 Zn–O", "bonds_made": "2 In–O and 1 Zn–O"}, "saddle": {"its_unstable_mode_moves_most": "H", "hydrogen": [{"nearest_O_Å": 1.506, "its_metals": "In at 1.84 Å (4 O)", "Bader_charge_e": -0.1}], "atoms_within_3.5_Å_of_the_moving_H_xyz": "H 0.00 0.00 0.00; O 0.74 -0.11 -1.31; In 0.45 1.08 1.43; Zn 0.68 -2.02 -1.03; In -1.14 -2.00 1.35; Zn -0.40 0.45 -2.73; Zn 2.21 1.19 -1.25; O -1.69 1.63 -1.70; O -1.23 -2.60 -0.67; O 1.80 -0.39 2.35; O -2.82 -0.65 0.73; O 0.87 -2.73 1.01; O -0.01 3.01 0.74; Zn -0.30 2.90 -1.18; Zn -3.05 0.48 -0.85; O 2.71 1.70 0.64; Zn 2.55 -1.71 1.11", "imaginary_wavenumber_cm⁻¹": 1128}, "end": {"hydrogen_is": "a hydroxyl", "hydrogen": [{"nearest_O_Å": 0.985, "next_O_Å": 2.55, "between_those_O_Å": 2.95, "nearest_O's_metals": "Zn at 1.99 Å (4 O), Zn at 2.02 Å (5 O), Zn at 2.08 Å (4 O)", "Bader_charge_e": 0.49}], "trapped_electrons": {"of_the_highest_filled_level": "In with 3 O has 19% (and gains 0.76 e), In with 5 O has 5% (and gains 0.14 e)", "closest_of_those_metals": "In–In at 3.11 Å, against 3.78 in the perfect film"}}, "end_over_the_start_eV": {"r²SCAN": 0.05, "HSE06": 0.02, "DD-PBE0": 0.04, "HISS": 0.31, "HSE06, relaxed": -0.02}, "barrier_eV": {"r²SCAN": 0.89, "HSE06": 0.94, "DD-PBE0": 0.95, "HISS": 1.13, "HSE06, relaxed": 0.92}, "barrier's_range_across_methods": {"eV": 0.24, "percent_of_their_mean": 25}, "zero-point_change_eV": -0.08, "rates": {"100 °C": {"prefactor_THz": 1400.0, "log10_of_the_rate_per_second": {"HSE06": 2.4, "DD-PBE0": 2.3, "HISS": -0.1, "HSE06, relaxed": 2.7}, "range_in_decades": 2.7, "H's_rate_over_D's": 3.4}, "250 °C": {"prefactor_THz": 530.0, "log10_of_the_rate_per_second": {"HSE06": 5.7, "DD-PBE0": 5.6, "HISS": 3.9, "HSE06, relaxed": 5.8}, "range_in_decades": 2.0, "H's_rate_over_D's": 2.1}, "400 °C": {"prefactor_THz": 370.0, "log10_of_the_rate_per_second": {"HSE06": 7.5, "DD-PBE0": 7.4, "HISS": 6.1, "HSE06, relaxed": 7.6}, "range_in_decades": 1.5, "H's_rate_over_D's": 1.8}}, "notes": ["At the saddle, in r²SCAN, the highest filled level lies over the conduction edge or within 0.3 eV of it, so in a larger cell the band may take its electrons.", "At the end, in r²SCAN and HSE06, the highest filled level lies over the conduction edge or within 0.3 eV of it, so in a larger cell the band may take its electrons."]}]}], "note_on_the_runs": "A run of rough relaxations has up to four, with the time of all and the steps of the longest.", "run_times": ["rough r²SCAN relaxations of a search, in our DFT code, 11 runs (163 atoms): 154 to 472 s each on 8 vCPUs (AMD EPYC).", "rough r²SCAN bands, with their saddles and descents, in our DFT code, 36 runs (163 atoms): 283 to 2,482 s each on 8 vCPUs (AMD EPYC, Intel Xeon).", "r²SCAN saddle search and single point, in our DFT code, 6 runs (163 atoms): 177 to 198 s each on 8 vCPUs (AMD EPYC).", "single points in HSE06, DD-PBE0, HISS, with the search for lower states, in our DFT code, 10 runs (163 atoms): 35 to 92 s each on one H200.", "HSE06 saddle search and single point, in our DFT code, 3 runs (163 atoms): 25 to 31 s each on one H200.", "r²SCAN relaxation and single point, in our DFT code, 5 runs (163 atoms): 145 to 480 s each on 8 vCPUs (AMD EPYC, Intel Xeon).", "HSE06 relaxation and single point, in our DFT code, 5 runs (163 atoms): 19 to 25 s each on one H200.", "the whole cell's rough r²SCAN force constants, by finite differences, in our DFT code, 7 runs (163 atoms): 152 to 190 s each on one H200.", "HSE06 saddle search and single point, in our DFT code, 2 runs (163 atoms): 30 to 31 s each on one H100.", "the whole cell's rough r²SCAN force constants, by finite differences, in our DFT code (163 atoms): 188 s on one H100.", "single points in r²SCAN, HSE06, DD-PBE0, HISS, with the search for lower states, in our DFT code, 2 runs (163 atoms): 38 to 52 s each on one H100."]}